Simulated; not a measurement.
{"formula": "Y5Ru2Te2", "space_group": "Cmcm", "property": "electric field gradients and quadrupole couplings", "method": {"name": "r²SCAN+rVV10", "program": "dft", "known_error": "These runs use the DFT code's usual PAW data, as the ground state did."}, "notes": ["The gradients are for atoms at rest. Vzz is the tensor's principal value of largest size. A coupling is the size of eQVzz/h, for the isotope's tabulated quadrupole moment Q (Stone, IAEA, INDC(NDS)-0833, 2021). A site's number counts its element's sites in the structure's order.", "Spin–orbit coupling is left out, which can move the gradients at and beside Te. In our tests it moved some heavy elements' by next to nothing, and Bi's in Bi₂Se₃ by over half.", "The gradients are those of the magnetic state, whose order, uneven filling of the orbitals or slight distortion can give a site a gradient or an asymmetry that the structure's symmetry forbids. Where it makes a site's atoms differ, the largest is given. An NQR line leaves out the hyperfine field of that order, which would split it."], "caution": "Some of these results are doubtful; see the notes after them.", "structure": {"cell": {"a": 3.954, "b": 15.532, "c": 15.112}, "sites": [["Y", "4c", 0, 0.1092, 0.25], ["Y", "8f", 0, 0.2422, 0.6282], ["Y", "8f", 0, 0.4642, 0.1232], ["Ru", "4c", 0, 0.3116, 0.25], ["Ru", "4c", 0, 0.9212, 0.25], ["Te", "8f", 0, 0.1182, 0.0375]], "relaxed_in": "r²SCAN+rVV10", "starting_structure": "a calculated one from the Open Quantum Materials Database"}, "values": {"sites": {"Y1": {"Vzz_1e21_V_per_m2": -12.5, "asymmetry": 0.44}, "Y2": {"Vzz_1e21_V_per_m2": -3.58, "asymmetry": 0.79}, "Y3": {"Vzz_1e21_V_per_m2": 4.51, "asymmetry": 0.49}, "Ru1": {"Vzz_1e21_V_per_m2": -5.35, "asymmetry": 0.14, "Vzz_axis": "along b", "isotope": "101Ru", "quadrupole_coupling_size_MHz": 59.5, "highest_NQR_line_MHz": 17.8}, "Ru2": {"Vzz_1e21_V_per_m2": -1.69, "asymmetry": 0.95, "Vzz_axis": "along b (towards a neighbouring Y)", "isotope": "101Ru", "quadrupole_coupling_size_MHz": 18.8, "highest_NQR_line_MHz": 5.01}, "Te": {"Vzz_1e21_V_per_m2": 5.45, "asymmetry": 0.8}}}, "ground_state": {"method": "r²SCAN+rVV10", "program": "dft", "energy_above_hull_meV_per_atom": 32, "magnetic_order": "antiferromagnetic", "kind_of_order_is_decided_in_this_method": false}, "notes_on_the_results": {"notes": ["At Y1, Y2, Y3 and Te, a coarser mesh of k-points may change the gradient by up to a quarter, or by 0.04 × 10²¹ V/m² where it is small.", "Where the asymmetry is near 1, Vzz's sign and axis say little.", "The remaining notes are on the crystal's structure and ground state.", "Another structure of this formula, one from Alexandria in space group Cmce, lies 12 meV per atom below the crystal.", "The magnetic order is undecided, since the lowest states are too close to rank with confidence. DFT often gives a metal weak moments that the real one lacks, so this one's may not be real."]}, "run_times": {"this_property": ["r²SCAN+rVV10 single point with electric field gradients (36 atoms, 126 k-points, spin-polarised): 4.3 min on 16 vCPUs (Intel Xeon).", "r²SCAN+rVV10 single point with electric field gradients on a coarser k-mesh as a check (36 atoms, 56 k-points, spin-polarised): 3.3 min on 16 vCPUs (Intel Xeon).", "Together these used 2.0 vCPU-hours."]}}